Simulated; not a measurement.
{"formula": "Na2ZnB2O5", "space_group": "C2/c", "property": "orbital make-up of the electronic states", "method": {"name": "r²SCAN, with Löwdin's projections of the states", "program": "our DFT code", "known_error": "In our tests on 61 crystals, our DFT code and VASP agreed within 0.05 eV on a centre and 1 point on a share nine times in ten, but another choice of orbitals often changes a share by 10 to 60% of itself, and typically moves a centre by 0.1 eV, or by 0.3 for an early metal's d and 0.7 for a metal's p."}, "notes": ["Our DFT code projects the states on free atoms' orbitals, made orthogonal by Löwdin's method, and our own script averages over energy, so counts and shares are approximate.", "A shell's centre is the mean energy of the middle 80% of its filled states, over all its element's atoms, and its marks are the means around their 10% and 90% points. Its count includes its share of the bonds, so a formally empty shell has one too.", "What a shell has below the lowest energy that is counted, as in the 2s bands of N, O and F, is left out, so its count can be short.", "In our tests against measurement (in arXiv:1505.05245 and arXiv:2007.11150), r²SCAN put the d states of Zn and Cd 1.6 to 3.2 eV too high.", "Energies are from the valence-band top, and states are counted down to −12 eV, or −17 for Zn 3d. A shell may have gaps between its marks, so its centre is a mean and needn't be a level. Weight in a distant band can pull a mark far out, and the centre too.", "The shares of the highest filled and the lowest empty state are means over any states that are degenerate with them. Those within 0.3 eV can differ, since a flatter band nearby can outweigh that state.", "The remaining notes are on the crystal's structure and ground state.", "The gap in r²SCAN is typically 20 to 30% too narrow, by our tests."], "caution": "Some of these results are doubtful; see the notes after them.", "values": {"filled_shells": {"Zn 3d": {"electrons_per_atom": 9.9, "centre_eV": -4.0, "lower_mark_eV": -5.5, "upper_mark_eV": -1.6}, "B 2p": {"electrons_per_atom": 1.1, "centre_eV": -4.5, "lower_mark_eV": -7.1, "upper_mark_eV": -2.3}, "O 2p": {"electrons_per_atom": 5.1, "centre_eV": -2.8, "lower_mark_eV": -6.3, "upper_mark_eV": -0.5}}, "shares_within_0.3_eV_of_the_valence_band_top_percent": {"O 2p": 85, "Zn 3d": 12, "the rest": 2}, "shares_within_0.3_eV_of_the_conduction_band_bottom_percent": {"O 2p": 4, "the rest": 96}, "shares_of_the_highest_filled_state_percent": {"O 2p": 86, "Zn 3d": 12, "the rest": 2}, "shares_of_the_lowest_empty_state_percent": {"O 2p": 2, "the rest": 98}}, "structure": {"cell": {"a": 5.892, "b": 8.914, "c": 9.309, "beta": 96.92}, "sites": [["Na", "8f", 0.0128, 0.2106, 0.0693], ["Zn", "4e", 0, 0.7829, 0.25], ["B", "8f", 0.1609, 0.5011, 0.6659], ["O", "4e", 0, 0.4346, 0.25], ["O", "8f", 0.1712, 0.3518, 0.6409], ["O", "8f", 0.1958, 0.1, 0.8898]], "relaxed_in": "r²SCAN", "starting_structure": "a calculated one from the Open Quantum Materials Database"}, "ground_state": {"method": "r²SCAN", "program": "our DFT code", "energy_above_hull_meV_per_atom": 16, "magnetic_order": "none"}, "notes_on_the_results": {"notes": ["The rest of the states lies in shells that aren't named, such as most elements' outer s, or in no orbital, as between the atoms. At the conduction-band bottom it is so large that the named shells are a poor description. Most metals' empty p shells aren't projected on, so their neighbours' counts and shares take in part of that weight."]}, "run_times": {"this_property": ["Our DFT code, r²SCAN single point with density of states (20 atoms, 75 k-points, 864-point k-mesh for the density of states): 41 s on 16 vCPUs (Intel Xeon)."]}}